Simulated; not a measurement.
{"formula": "CsKPbSe2", "space_group": "C2/m", "property": "relaxed structure and formation energy", "method": {"name": "r²SCAN+rVV10", "program": "our DFT code"}, "notes": ["The values with spin–orbit coupling rest on a further run, with no atom moved. All the others leave it out. In our tests on six compounds, our DFT code and VASP differed by 0.01 eV per atom on average in the coupling's effect on the formation energy.", "The hull is built from a list of measured and predicted phases of these elements, in the same method. Most of those were relaxed by a learned potential and then loosely by DFT, which in a few left the potential's cell as it was.", "Without spin–orbit coupling, which lowers free atoms of Tl, Pb, Bi and Po, the cohesive energy is too high.", "A label such as Se1 counts that element's sites, in the structure's order.", "The formation energy is relative to bcc Cs, bcc K, fcc Pb and trigonal Se.", "Our list of phases has no other structure of this formula, so none was compared.", "With spin–orbit coupling a gap in r²SCAN+rVV10 is usually too narrow, so it needn't be nearer the real one than the gap without."], "caution": "Some of these results are doubtful; see the notes after them.", "structure": {"cell": {"a": 14.13, "b": 4.412, "c": 12.855, "beta": 102.99}, "sites": [["Cs", "4i", 0.1577, 0, 0.1394], ["K", "4i", 0.1466, 0, 0.5308], ["Pb", "4i", 0.4394, 0, 0.2892], ["Se", "4i", 0.102, 0, 0.8507], ["Se", "4i", 0.3656, 0, 0.6504]], "relaxed_in": "r²SCAN+rVV10", "before_relaxation": {"source": "a calculated one from the Alexandria database", "space_group": "C2/m", "cell": {"a": 17.672, "b": 4.78, "c": 11.269, "beta": 100.97}, "sites": [["Cs", "4i", 0.1244, 0, 0.1258], ["K", "4i", 0.1666, 0, 0.5657], ["Pb", "4i", 0.4896, 0, 0.3403], ["Se", "4i", 0.0643, 0, 0.7993], ["Se", "4i", 0.3535, 0, 0.6416]]}}, "values": {"formation_energy_eV_per_atom": -1.009, "energy_above_hull_meV_per_atom": 89, "cohesive_energy_eV_per_atom": 3.05, "band_gap_eV": 1.56, "gap_is_direct": false, "least_direct_gap_eV": 1.66, "density_g_per_cm3": 4.57, "volume_Å3_per_atom": 39.04, "magnetic_order": "none", "formation_energy_with_spin_orbit_eV_per_atom": -0.99, "band_gap_with_spin_orbit_eV": 1.44, "least_direct_gap_with_spin_orbit_eV": 1.53, "dimensions_of_bonding": 3, "is_polar": false, "nearest_neighbours_Å": {"Pb–Se": 2.69, "K–Se": 3.13, "Cs–Se": 3.56}, "neighbours": {"Cs": "6 Se at 3.56 to 4.03 Å and 1 Pb at 4.01 Å [distorted CsSe₆ trigonal prism]", "K": "3 Se (1 at 3.13 and 2 at 3.19 Å) [KSe₃, with angles of 88 and 104°]", "Pb": "3 Se (1 at 2.69 and 2 at 2.82 Å) [PbSe₃ trigonal pyramid]", "Se1": "2 Pb at 2.82 Å (103° apart) and 4 Cs (1 at 3.62, 1 at 3.70 and 2 at 4.03 Å)", "Se2": "1 Pb at 2.69 Å, 3 K (1 at 3.13 and 2 at 3.19 Å) and 2 Cs at 3.56 Å"}, "shortest_distances_of_other_pairs_Å": {"K–Pb": 3.6, "K–K": 3.88}, "lowest_mixture_of_other_formulas": [{"formula": "K2Pb2Se3", "space_group": "Fdd2", "share_of_atoms": 0.467, "formation_energy_eV_per_atom": -0.986, "structure_is_from": "our own calculations"}, {"formula": "Cs2PbSe2", "space_group": "C2/m", "share_of_atoms": 0.333, "formation_energy_eV_per_atom": -1.11, "structure_is_from": "our own calculations"}, {"formula": "CsKSe", "space_group": "Pnma", "share_of_atoms": 0.2, "formation_energy_eV_per_atom": -1.339, "structure_is_from": "OQMD"}], "energy_above_that_mixture_meV_per_atom": 89}, "notes_on_the_results": {"notes": ["DFT reaches this structure both by itself and after a learned potential has taken the relaxation's first steps. No distortion of lower symmetry was looked for, except any that an order of spins or orbitals brings, so the crystal may be unstable against one.", "The crystal's relaxation moved far from the starting structure.", "Through its 3 Se, Pb shares corners with 2 Pb (Pb–Se–Pb 103°). That count leaves out Cs and K.", "No moments survive from a start with parallel spins.", "The band gap is indirect, from a point near k = (0, 0.13, 0.5) to a point near k = (0.6, 0, −0.4). The least direct gap lies at a point near k = (0.43, 0, −0.48). Here k is in the reciprocal axes of the conventional cell.", "Spin–orbit coupling narrows the gap in r²SCAN+rVV10 little, if at all. In our tests on such compounds of Pb, Bi or Po, that gap was typically 20 to 30% narrower than HSE06's, which may itself be too wide."], "on_the_method": {"known_error": "On compounds with a large volume per atom in our tests, it missed measured formation enthalpies by 0.06 eV per atom and volumes by 1.7% on average. Its competing phases and elements may have used any of our builds. Put on one zero, their energies agreed within 0.13 meV per atom in nine of ten, but about one magnetic run in fifty ended in another state."}}, "run_times": {"relaxation_and_ground_state": ["The learned potential PET-MAD, first guess at the structure, which DFT may not use (10 atoms): 16 s on 4 vCPUs (AMD EPYC).", "Our DFT code, r²SCAN+rVV10 single point, 3 runs (10 atoms, 25 k-points): from 6 s to 13 s (spin-polarised) on 4 vCPUs (AMD EPYC), summing to 30 s.", "Our DFT code, r²SCAN+rVV10 relaxation, 5 runs (10 atoms): from 3 s (30 k-points, 2 steps) to 12 s (25 k-points, 15 steps) on 16 vCPUs, summing to 36 s.", "Our DFT code, r²SCAN+rVV10 single point with band energies, 2 runs (10 atoms, 30 k-points): 5 s (bands at 39 k-points) and 6 s (bands at 68 k-points) on 16 vCPUs (AMD EPYC).", "Our DFT code, r²SCAN+rVV10+SOC single point with band energies, 2 runs (10 atoms, 25 k-points): 6 s (bands at 14 k-points) and 18 s (with a search for the band edges over many further k-points) on 16 vCPUs.", "Together these used 22 vCPU-minutes."]}}